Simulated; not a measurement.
{"formula": "SrPdIn3", "space_group": "Pnma", "property": "orbital make-up of the electronic states", "method": {"name": "r²SCAN, with Löwdin's projections of the states", "program": "our DFT code", "known_error": "In our tests on 61 crystals, our DFT code and VASP agreed within 0.05 eV on a centre and 1 point on a share nine times in ten, but another choice of orbitals often changes a share by 10 to 60% of itself, and typically moves a centre by 0.1 eV, or by 0.3 for an early metal's d and 0.7 for a metal's p."}, "notes": ["Our DFT code projects the states on free atoms' orbitals, made orthogonal by Löwdin's method, and our own script averages over energy, so counts and shares are approximate.", "A shell's centre is the mean energy of the middle 80% of its filled states, over all its element's atoms, and its marks are the means around their 10% and 90% points. Its count includes its share of the bonds, so a formally empty shell has one too.", "Energies are from the Fermi level, and states are counted down to −12 eV, or −17 for In 5s and In 5p. A shell may have gaps between its marks, so its centre is a mean and needn't be a level. Weight in a distant band can pull a mark far out, and the centre too.", "Densities of states are of both spins, and are converged to about 5%, except beside narrow peaks and in dips. Those at the Fermi level are averaged over about 0.1 eV, so beside a steep edge they take in its tail.", "The rest of the states lies in shells that aren't named, such as most elements' outer s, or in no orbital, as between the atoms. Most metals' empty p shells aren't projected on, so their neighbours' counts and shares take in part of that weight.", "The empty d shell of Sr is projected on for the shares, and not for the counts.", "The d shell of Sr is wide enough to take in part of the neighbours' states, so its weight at the Fermi level can be too high.", "These states are calculated without spin–orbit coupling, which would split In 5p."], "caution": "The crystal's structure or ground state is in some doubt; see the notes after the results.", "values": {"filled_shells": {"Pd 4d": {"electrons_per_atom": 9.4, "centre_eV": -3.3, "lower_mark_eV": -4.5, "upper_mark_eV": -2.1}, "In 5s": {"electrons_per_atom": 1.2, "centre_eV": -5.42, "lower_mark_eV": -8.1, "upper_mark_eV": -1.6}, "In 5p": {"electrons_per_atom": 2.2, "centre_eV": -2.65, "lower_mark_eV": -6.6, "upper_mark_eV": -0.4}}, "states_at_the_fermi_level_per_eV_per_atom": 0.37, "mean_states_per_eV_per_atom_in_ranges_from_the_fermi_level": {"−1.5 to 0 eV": 0.49, "−0.3 to 0 eV": 0.42, "0 to 0.3 eV": 0.41, "0 to 1.5 eV": 0.33}, "shares_at_the_fermi_level_percent": {"In 5p": 56, "Sr 4d": 21, "Pd 4d": 10, "In 5s": 8, "the rest": 5}, "states_at_the_fermi_level_per_eV_per_atom_of_its_element": {"Sr 4d": 0.4, "Pd 4d": 0.19, "In 5s": 0.053, "In 5p": 0.35}}, "structure": {"cell": {"a": 9.113, "b": 4.559, "c": 12.035}, "sites": [["Sr", "4c", 0.1912, 0.25, 0.0045], ["Pd", "4c", 0.1095, 0.25, 0.3585], ["In", "4c", 0.0576, 0.25, 0.5866], ["In", "4c", 0.3591, 0.25, 0.714], ["In", "4c", 0.3919, 0.25, 0.293]], "relaxed_in": "r²SCAN", "starting_structure": "a calculated one from the Alexandria database"}, "ground_state": {"method": "r²SCAN", "program": "our DFT code", "energy_above_hull_meV_per_atom": 27, "magnetic_order": "none"}, "notes_on_the_results": {"notes": ["Within 1.5 eV of the Fermi level the density of states, per eV and atom and averaged over about 0.1 eV, is highest (0.57) at −0.85 eV. Within 1.5 eV of the Fermi level it is lowest (0.25) at +1.15 eV.", "The remaining notes are on the crystal's structure and ground state.", "Learned potentials relaxed some other structures of this formula and put them higher, and DFT didn't calculate them, so one may still be lower."]}, "run_times": {"this_property": ["Our DFT code, r²SCAN single point with density of states, 2 runs (20 atoms, 96 k-points, 720-point k-mesh for the density of states): 83 to 99 s each on 16 vCPUs (AMD EPYC).", "Of these, the runs added for the analysis of the shells (methods run: r²SCAN) used 22 vCPU-minutes.", "Of these, the runs added for the analysis of the Fermi level (methods run: r²SCAN) used 26 vCPU-minutes.", "A calculation may also rest on runs that weren't added for it."]}}